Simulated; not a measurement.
{"formula": "EuAl2Si2O8", "space_group": "P-3", "property": "magnetic ground state among collinear orders", "method": {"name": "r²SCAN", "program": "dft", "known_error": "On compounds whose moments are Eu's in our tests, it told rightly whether a magnet has a net moment or is an antiferromagnet in 40 of 65, gave a net moment to 25 of the 51 antiferromagnets, and gave moments to all 6 that have no magnetic order. Its competing phases and elements may have used any of our builds. Put on one zero, their energies agreed within 0.13 meV per atom in nine of ten, but about one magnetic run in fifty ended in another state."}, "notes": ["The moments are spins alone, and a site's is that within a sphere whose radius is about 0.4 of its atom's shortest bond.", "r²SCAN can make the volume of a compound of divalent Eu 5% too small.", "r²SCAN puts europium's filled 4f states too high, so the real gap may be much wider than r²SCAN's."], "caution": "Some of these results are doubtful; see the notes after them.", "structure": {"cell": {"a": 5.198, "c": 7.601}, "sites": [["Eu", "1a", 0, 0, 0], ["Al", "2d", "1/3", "2/3", 0.2889], ["Si", "2d", "1/3", "2/3", 0.7215], ["O", "2d", "1/3", "2/3", 0.5129], ["O", "6g", 0.0124, 0.4105, 0.799]], "relaxed_in": "r²SCAN", "starting_structure": "a calculated one, made by putting other elements into a structure from the Materials Project or the Crystallography Open Database and relaxing it with the learned potential PET-OMat"}, "values": {"magnetic_order": "ferromagnetic", "kind_of_order_is_decided_in_this_method": false, "net_moment_μB_per_formula_unit": 7.0, "magnetisation_T": 0.46, "site_moments_μB": {"Eu": 6.83}, "list_of_orders": [{"order": "spins opposed in none of the Eu–Eu pairs at 5.20 Å and all at 7.60 Å", "energy_meV_per_magnetic_atom": 0.0}, {"order": "parallel spins", "energy_meV_per_magnetic_atom": 0}, {"order": "spins opposed in 2/3 of the Eu–Eu pairs at 5.20 Å and all at 7.60 Å", "energy_meV_per_magnetic_atom": 0.3}, {"order": "spins opposed in 2/3 of the Eu–Eu pairs at 5.20 Å and none at 7.60 Å", "energy_meV_per_magnetic_atom": 0.3}]}, "ground_state": {"method": "r²SCAN", "program": "dft", "energy_above_hull_meV_per_atom": 0}, "notes_on_the_results": {"notes": ["By their coarse meshes of k-points, the list's energies can be several meV off.", "The lowest orders that were compared lie within 1 meV per magnetic atom of each other, so in this method the crystal would order only below about 10 K, if at all, unless other pairs of spins couple more strongly.", "The magnetic order is undecided, since the lowest states are too close to rank with confidence. One of them has opposed spins and no net moment, and the values are for another.", "This is the lowest state found from four collinear starts. The list's distances and energies, per Eu, are from rougher runs with fewer k-points, on the structure relaxed from parallel spins. With the full k-points, and relaxed only where that promised a gain, the best other state lies within 0.1 meV per Eu of it. The gap depends on the order: in r²SCAN and on the same k-points, another state, with opposed spins and no net moment, has a gap that is 0.07 eV wider."]}}